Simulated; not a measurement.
{"formula": "K2CuGa3Se6", "space_group": "C2/c", "property": "the gap, split-off energies, and Rashba and valley splittings of an insulator", "method": {"name": "a study of the band edges with spin–orbit coupling, starting from the crystal as relaxed in r²SCAN+rVV10", "program": "dft", "settings": {"functional": "r2SCAN"}, "run_in": "r²SCAN with spin–orbit coupling", "as_run": ["The DFT code calculated the crystal again in r²SCAN with spin–orbit coupling, self-consistently and with no atom moved."], "in_general": "The DFT code finds the band edges self-consistently with spin–orbit coupling, on the ground state's structure. A Rashba or other linear coefficient is half the slope at which the spins' branches part, from where time reversal joins them. In r²SCAN, split-off energies lie typically 5% under the measurements in Carrier and Wei (arXiv:cond-mat/0403409). One giant Rashba splitting matches Sakano's photoemission (arXiv:1205.3005). The gaps are too narrow. The DFT code gives the levels and spins. Our own scripts take their differences and slopes, and take the crystal field out of a split-off energy by Hopfield's model."}, "notes": ["The DFT code calculated the crystal again in r²SCAN with spin–orbit coupling, self-consistently and with no atom moved.", "The crystal has an inversion, which with time reversal keeps every level twofold, so no band's spins are split."], "values": {"band_gap_with_spin–orbit_coupling_in_r²SCAN_in_eV": 1.64, "split-off_energy_of_the_valence_edge_in_r²SCAN_in_eV": null, "spin_splitting_at_the_valence_edge_in_r²SCAN_in_meV": 0, "linear_coefficient_of_the_valence_edge's_spin_splitting_in_r²SCAN_in_eV_Å": 0, "share_of_Rashba's_pattern_in_the_valence_edge's_spins_in_r²SCAN_in_%": 0, "share_of_the_valence_edge's_spins_on_one_axis_in_r²SCAN_in_%": null, "overall_share_of_the_valence_edge's_spins_on_one_axis_in_r²SCAN_in_%": null, "split-off_energy_of_the_conduction_edge_in_r²SCAN_in_eV": null, "spin_splitting_at_the_conduction_edge_in_r²SCAN_in_meV": 0, "linear_coefficient_of_the_conduction_edge's_spin_splitting_in_r²SCAN_in_eV_Å": 0, "share_of_Rashba's_pattern_in_the_conduction_edge's_spins_in_r²SCAN_in_%": 0, "share_of_the_conduction_edge's_spins_on_one_axis_in_r²SCAN_in_%": null, "overall_share_of_the_conduction_edge's_spins_on_one_axis_in_r²SCAN_in_%": null, "valley_splitting_of_the_valence_edge_in_r²SCAN_in_meV": 0}, "structure": {"cell": {"a": 10.986, "b": 11.01, "c": 20.649, "beta": 97.7}, "sites": [["K", "8f", 0.0861, 0.1924, 0.0811], ["K", "8f", 0.1706, 0.4331, 0.4187], ["Cu", "8f", 0.2505, 0.3129, 0.2501], ["Ga", "4e", 0, 0.0576, 0.25], ["Ga", "4e", 0, 0.5679, 0.25], ["Ga", "8f", 0.0336, 0.1874, 0.8817], ["Ga", "8f", 0.2173, 0.437, 0.6192], ["Se", "8f", 0.0867, 0.3003, 0.5484], ["Se", "8f", 0.1008, 0.4336, 0.1814], ["Se", "8f", 0.114, 0.0569, 0.6798], ["Se", "8f", 0.1349, 0.1922, 0.3186], ["Se", "8f", 0.1497, 0.3177, 0.82], ["Se", "8f", 0.1887, 0.0741, 0.9518]], "relaxed_in": "r²SCAN+rVV10", "starting_structure": "a measured one from the Crystallography Open Database"}, "notes_on_the_results": {"notes": ["Band gap with the coupling: 1.64 eV, direct, at Γ, against 1.68 eV without it.", "Without the coupling, the valence edge at Γ has three levels within 35 meV. With it, the second pair of levels there lies 48 meV lower than the first, and the third 62 meV lower. The closest fit to one threefold level has a split-off energy of 50 meV, with the reverse of the coupling's sign in p orbitals. That doesn't count as a value, since without the coupling another level lies only 19 meV beyond them, and may be among those pairs.", "Without the coupling, the conduction edge isn't a threefold level that lies clear of the other bands, so it gets no split-off energy."]}, "run_times": {"this_calculation": ["r²SCAN single point, 2 runs (48 atoms): 11 s (9 k-points) and 32 s (36 k-points) on 16 vCPUs (AMD EPYC).", "r²SCAN single point with band energies, 2 runs (48 atoms, 9 k-points): 36 s (bands at 12 k-points) and 57 s (bands at 32 k-points) on 16 vCPUs.", "r²SCAN+SOC single point with band energies (48 atoms, 9 k-points, with a search for the band edges over many further k-points): 75 s on 16 vCPUs (AMD EPYC).", "Together these used 56 vCPU-minutes."]}}